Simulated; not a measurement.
{"formula": "K6Na2MnW6O24·12H2O", "space_group": "R-3m", "property": "electric field gradients and quadrupole couplings", "method": {"name": "r²SCAN+U (U = 1.7 eV on Mn and 3 eV on W)", "program": "dft", "known_error": "In our tests on 74 crystals, none a known magnet or with a U, 83 quadrupole couplings lay typically 10% from the measured ones, but small ones can be far off, and in four salts with nearly degenerate d orbitals Fe's Mössbauer splittings were mostly 1.6 to 3 times too large."}, "notes": ["The gradients are for atoms at rest. Vzz is the tensor's principal value of largest size. A coupling is the size of eQVzz/h, for the isotope's tabulated quadrupole moment Q (Stone, IAEA, INDC(NDS)-0833, 2021). A site's number counts its element's sites in the structure's order.", "Spin–orbit coupling is left out, which can move the gradients at and beside W. In our tests it moved some heavy elements' by next to nothing, and Bi's in Bi₂Se₃ by over half.", "We haven't compared a gradient at W with measurement, so the known error doesn't cover it.", "The gradients are those of the magnetic state, whose order, uneven filling of the orbitals or slight distortion can give a site a gradient or an asymmetry that the structure's symmetry forbids. Where it makes a site's atoms differ, the largest is given. An NQR line leaves out the hyperfine field of that order, which would split it.", "Our tests had no ²H. Where water or a CH₃, NH₃ or NH₄ group turns, a measured coupling is an average, and can be far smaller.", "The remaining notes are on the crystal's structure and ground state.", "In our tests on oxides, the gap in r²SCAN with a U missed measured ones by 0.5 eV on average, and was about as often too wide as too narrow.", "r²SCAN+U can choose the wrong magnetic order, or give one to a crystal that really has none."], "caution": "Some of these results are doubtful; see the notes after them.", "structure": {"cell": {"a": 13.043, "c": 18.267}, "sites": [["K", "18h", 0.1443, 0.8557, 0.1882], ["Na", "6c", 0, 0, 0.2661], ["Mn", "3a", 0, 0, 0], ["W", "18f", 0.2449, 0, 0], ["O", "18h", 0.0746, 0.9254, 0.0517], ["O", "18h", 0.0904, 0.9096, 0.33], ["O", "18h", 0.0884, 0.9116, 0.804], ["O", "18h", 0.1447, 0.8553, 0.945], ["O", "36i", 0.0226, 0.3895, 0.2656], ["H", "18h", 0.0985, 0.9015, 0.8556], ["H", "18h", 0.1261, 0.8739, 0.7774], ["H", "36i", 0.0442, 0.2077, 0.3575]], "relaxed_in": "r²SCAN+U (U = 1.7 eV on Mn and 3 eV on W)", "starting_structure": "a measured one from the Crystallography Open Database"}, "values": {"sites": {"K": {"Vzz_1e21_V_per_m2": 1.26, "asymmetry": 0.92, "isotope": "39K", "quadrupole_coupling_size_MHz": 1.84, "highest_NQR_line_MHz": 1.04}, "Na": {"Vzz_1e21_V_per_m2": 0.21, "asymmetry": 0.0, "Vzz_axis": "along c", "isotope": "23Na", "quadrupole_coupling_size_MHz": 0.539, "highest_NQR_line_MHz": 0.27}, "Mn": {"Vzz_1e21_V_per_m2": 2.06, "asymmetry": 0.0, "isotope": "55Mn", "quadrupole_coupling_size_MHz": 16.4, "highest_NQR_line_MHz": 4.93}, "W": {"Vzz_1e21_V_per_m2": -14.3, "asymmetry": 0.3}, "O1": {"Vzz_1e21_V_per_m2": 4.7, "asymmetry": 0.48, "isotope": "17O", "quadrupole_coupling_size_MHz": 2.91, "highest_NQR_line_MHz": 0.837}, "O2": {"Vzz_1e21_V_per_m2": -14.3, "asymmetry": 0.81, "isotope": "17O", "quadrupole_coupling_size_MHz": 8.85, "highest_NQR_line_MHz": 2.41}, "O3": {"Vzz_1e21_V_per_m2": -13.7, "asymmetry": 0.86, "isotope": "17O", "quadrupole_coupling_size_MHz": 8.47, "highest_NQR_line_MHz": 2.29}, "O4": {"Vzz_1e21_V_per_m2": 2.44, "asymmetry": 0.76, "isotope": "17O", "quadrupole_coupling_size_MHz": 1.51, "highest_NQR_line_MHz": 0.416}, "O5": {"Vzz_1e21_V_per_m2": 2.82, "asymmetry": 0.83, "isotope": "17O", "quadrupole_coupling_size_MHz": 1.75, "highest_NQR_line_MHz": 0.474}, "H1": {"Vzz_1e21_V_per_m2": 3.9, "asymmetry": 0.09, "isotope": "2H", "quadrupole_coupling_size_MHz": 0.269, "highest_NQR_line_MHz": 0.208}, "H2": {"Vzz_1e21_V_per_m2": 3.45, "asymmetry": 0.12, "isotope": "2H", "quadrupole_coupling_size_MHz": 0.239, "highest_NQR_line_MHz": 0.186}, "H3": {"Vzz_1e21_V_per_m2": 3.7, "asymmetry": 0.14, "isotope": "2H", "quadrupole_coupling_size_MHz": 0.256, "highest_NQR_line_MHz": 0.201}}}, "ground_state": {"method": "r²SCAN+U", "program": "dft", "energy_above_hull_meV_per_atom": 0, "magnetic_order": "ferromagnetic", "kind_of_order_is_decided_in_this_method": false}, "notes_on_the_results": {"notes": ["Where the asymmetry is near 1, Vzz's sign and axis say little.", "The remaining notes are on the crystal's structure and ground state.", "The magnetic order is undecided, since the lowest states are too close to rank with confidence. The spins lie 9.7 Å or more apart and hardly couple, so they would be paramagnetic at all but the lowest temperatures."]}, "run_times": {"this_property": ["r²SCAN+U single point with electric field gradients (75 atoms, 50 k-points, spin-polarised): 52 s on 16 vCPUs (AMD EPYC)."]}}